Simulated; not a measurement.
{"film": "amorphous In–Ga–Zn oxide (In:Ga:Zn = 1:3:2)", "defect": "an oxygen vacancy", "method": "Plane-wave PAW DFT in our DFT code, at the one k-point (¼, ¼, ¼) and at the film's own fixed lattice. r²SCAN found the structures, with the middle of a smooth cutoff at 330 eV in the searches and then at 540 eV. HSE06, DD-PBE0 and HISS are single points at those structures, at 510 eV. DD-PBE0 has 1/ε∞ = 0.294 of exact exchange, by the film's calculated ε∞, and HISS is a double range-separated hybrid. An even number of electrons was relaxed without spin, and then tested for a lower magnetic state in r²SCAN, but in the hybrids only at saddles with a narrow gap. \"HSE06, relaxed\" is no single point, but has each structure converged again in HSE06. At each charge DFT relaxed starting structures about the site, and for a full shell that stayed there a learned potential proposed more. The lowest form at the site was taken, which needn't be the lowest in the cell. Where hops were searched, it then settled, step by step, into any lower minimum that it reaches with its electrons kept, either over less than 0.2 eV or, if that minimum is no hop away, by a way no higher than its lowest hop. Values are for the settled form unless they say otherwise. A vacancy lies at that O site of the perfect film which is left over when all O are matched to those by the least movement, so it can move while trapped electrons stay on some of the same metals. An ionised one often settles at another site, and its main level then includes that move. Annealing, which wasn't done, would let an ionised one find lower sites and the glass close up further about it, and so raise its levels. A formation energy has the Fermi level at the conduction edge, counts O from ½O₂ and H from ½H₂ at rest, and has Kumagai and Oba's correction for a charge's images. A level (q/q′) is the Fermi level at which those charges tie. Levels are counted from the same method's conduction edge in the perfect cell, with its atoms at rest, so a negative one is in the gap and a positive one in the band. A hop moves an O or H by over 1.5 Å to another site, or changes what an H is bonded to. It keeps any trapped electrons at every minimum and saddle on its way, and in r²SCAN has a barrier back of at least 0.15 eV. Its barrier is r²SCAN's highest saddle over the start, with no zero-point energy or correction for images. Where it has several, those within 0.1 eV of that one were tested too, and some lower ones, as where its prefactor is large. Its rate adds the waiting time over any of them that lengthens the wait by a quarter or more in some method. An untested one may still be the slowest. A rate is along that one way, and counts no time in any minimum but the start. A hop's end may fall further. A single hop may be undone, so these aren't the activation energies of diffusion. Rates are from harmonic transition-state theory with quantum modes and no thermal expansion, times Skodje and Truhlar's tunnelling factor for a parabolic barrier. A prefactor is one saddle's rate divided by exp(−barrier/kT), so it includes the zero-point energy, which the barrier leaves out. Every method's rate has r²SCAN's prefactor, in which any other mode within 15 cm⁻¹ of zero counts as 15. A site that has no such form, as one that traps nothing, has no value. A hop is a site's lowest of its sort in r²SCAN, even where the defect would sooner ionise. A site has no value where none of that sort was converged, and may have none where its search suggests a lower one, so those that have one needn't be typical. Nor has it one in a method in which the hop is shallow, with a filled level at its start or a counted saddle over the conduction edge or within 0.3 eV of it. Two sites of a cell that give the same values, as where they lead to one form, count once. Each quantity is over the sites that have it in all the methods shown, and a method that lacks over a fifth of its sites isn't shown. Sites are grouped by the metals about the vacant site, the hydroxyl's O or the hydride, and for a level about the O that was taken out.", "film's_making": "The film is modelled by 8 cubic, periodic and stoichiometric cells of 168 atoms, with no surface and no hydrogen of their own. A learned potential cooled each from a melt, at 10 K/ps from 1,900 to 700 K, at no pressure. r²SCAN relaxed the cells to zero pressure, though a cube keeps a shear stress of about 1 GPa, and aged them: it put a vacancy (neutral, and +2) or a proton at each O, or a hydride beside each metal atom, relaxed, undid that and relaxed again, and kept any form that was over 0.04 eV lower with no O–O or metal–metal bond. A wider search can still find lower ones. A sputtered or ALD film isn't made so, and its structure may differ.", "known_errors": {"levels": "At 34 sites r²SCAN's search was repeated with twice the effort and another seed. Of their 60 forms, 49 kept their energy within 0.05 eV. Seven came out lower, by up to 0.4 eV (about 30% of r²SCAN's gap), and four higher, by up to 0.75. Forms in five compositions were relaxed again in cells eight times as large, in r²SCAN at the lower cutoff and with no new search. Some bare vacancies then gave their electrons to the band, and fell by 0.4 to 1.5 eV (30% of r²SCAN's gap or more), so the small cell can hold forms that a film wouldn't. They were all three neutral ones whose filled level lay within 0.3 eV of the conduction edge, three of 13 from there to 0.7, and seven of nine at +1 within 0.6, but none of 13 deeper forms. With electrons kept at the defect, 39 levels moved by 0.05 eV (root mean square; 4% of that gap), and 81 formation energies by 0.06, but 20 others, in which more than five atoms move over 0.5 Å, by 0.18 (15%). At the same structures, 16 r²SCAN levels differed in VASP by 0.04 eV, and 40 formation energies by 0.07 (root mean squares; 3 and 5% of the gap). From each method's conduction edge, 29 levels lay on average 0.57 eV higher in r²SCAN than in the RPA with G₀W₀'s edge, and 0.40 higher in HSE06 (19 and 14% of G₀W₀'s gap). DD-PBE0's and HISS's differed from the RPA's by 2 and 5% of it (root mean squares), though their gaps are 17% wider. Where the ionised vacancy barely stays at its site, how far it settles depends on the search. ", "hops": "At 34 sites r²SCAN's search was repeated with twice the effort and another seed. Of their 50 lowest barriers, 37 stayed within 0.05 eV. The rest moved by a median of 24%, and three several-fold, mostly as the defect began in another form. At the full cutoff and with opposite finite differences, 12 hops' r²SCAN prefactors moved by 0.08 of a decade (root mean square; 20%), but the harmonic approximation itself wasn't tested. Converged again in cells eight times as large, in r²SCAN at the lower cutoff, 61 barriers moved by 0.10 eV (root mean square; 12% of their mean), and most where the defect rearranges the film widely. Nine more had saddles whose filled level lay over r²SCAN's conduction edge or within 0.3 eV of it, and at least four of those ionised. Even with their electrons kept at the defect, the nine fell by 25% on average (17% in HSE06 at those structures), and two by over 75%. At the same structures, 31 r²SCAN barriers differed in VASP by 0.05 eV (root mean square; 6%). Against the RPA at the same structures, 36 barriers of defects with H were on average 12% lower in r²SCAN, and 7 to 8% in HSE06 and DD-PBE0, while HISS's scattered by 12%. For 24 of bare vacancies, the root mean square difference was 5% in HSE06 and DD-PBE0, 10% in r²SCAN and 14% in HISS. "}, "lab_check": {"levels": "We found no measured thermodynamic level or formation energy of this defect in an amorphous film, so those and their trends with composition are unchecked. In crystalline ZnO, each method makes the vacancy deep, with no stable +1 charge, as is observed. Its filled level's depth there was 32% (1.0 eV) less than its absorption peak's energy in HSE06, which misses our bar of 0.8 eV, and 9 to 11% less in DD-PBE0 and HISS. With no bar set, 53 neutral vacancies' filled levels in amorphous InGaZnO₄ were compared with the mean optical depths of states in two sorts of transistor, which were put down to vacancies only by comparison with DFT. On average HSE06's were 17 and 31% too shallow, DD-PBE0's 36 and 13% too deep, and HISS's within 15%. HSE06's gap of amorphous InGaZnO₄ is 21% under measured ones, and DD-PBE0's and HISS's are 8 to 9% over.", "hops": "We found no measured barrier or rate that is known to be this defect's, so these values are unchecked. Models of films' anneals and transistors' drift that were built on like calculations have missed their tests against measurements."}, "density_g/cm³": 5.48, "sites": "32 in 8 cells, each chosen at random, apart from its cell's others", "of_which_are_in_a_lower_form_of_their_cell,_to_which_the_defect_led,_and_needn't_be_typical": 3, "the level (+2/0) from the conduction edge, in eV": {"sites": 32}, "the level (+2/0) from the conduction edge once each charge has made the most downhill of its lowest few hops, if any, in eV": {"sites": 29}, "the level (+2/0) from the conduction edge with both charges at the chosen site, before any settling elsewhere, in eV": {"sites": 29}, "the formation energy at charge +2, in eV": {"sites": 32}, "the formation energy at charge 0, in eV": {"sites": 32}, "the trapped electrons' Kohn–Sham level, where it's the highest filled one, at charge 0, from the conduction edge, in eV": {"sites": 29, "note": "It leaves out any site whose level is buried in the valence band in one of these methods, and so may be too shallow."}, "log10 of the rate per second of the lowest hop found at charge +2 (the vacancy moves), at 100 °C": {"sites": 31, "note": "At 1 of the 32 sites the hop is too fast for the theory in some method, and the mean takes its formula's rate all the same, up to kT/h."}, "log10 of the rate per second of the lowest hop found at charge +2 (the vacancy moves), at 250 °C": {"sites": 31, "note": "At 1 of the 32 sites the hop is too fast for the theory in some method, and the mean takes its formula's rate all the same, up to kT/h."}, "log10 of the rate per second of the lowest hop found at charge +2 (the vacancy moves), at 400 °C": {"sites": 31, "note": "At 1 of the 32 sites the hop is too fast for the theory in some method, and the mean takes its formula's rate all the same, up to kT/h."}, "log10 of the rate per second of the lowest hop found at charge 0 (the vacancy moves), at 100 °C": {"sites": 21}, "log10 of the rate per second of the lowest hop found at charge 0 (the vacancy moves), at 250 °C": {"sites": 21}, "log10 of the rate per second of the lowest hop found at charge 0 (the vacancy moves), at 400 °C": {"sites": 21}}